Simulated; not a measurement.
{"material": "amorphous Hf₆₂La₃₈ oxynitride with 47% N", "nominal_atomic_percent": {"Hf": 25.15, "La": 15.41, "N": 27.94, "O": 31.5}, "how_its_cells_were_made": "The learned potential PET-MAD-S 1.6 cooled 6 melts of about 99 atoms (starting temperature 4500 K) at 98 to 300 K/ps, with its pressure corrected to DFT's, to 45% of their starting temperature, and then to 300 K in a few ps. VASP, in r²SCAN+rVV10 without spin, then relaxed each glass's atoms and volume at 0 K. Springs kept the hot anions from pairing. So fast a quench leaves more disorder than a real glass has, and the composition may really crystallise or unmix.", "cell": "Number 3 of 6. One cell's values scatter about the glass's.", "atoms_in_the_cell": {"Hf": 27, "La": 15, "N": 29, "O": 33}, "structure": {"method": "A learned potential's quench, last relaxed in r²SCAN+rVV10 by our DFT code.", "cubic_cell_side_angstrom": 11.635, "positions_angstrom": {"Hf": [[9.5, 6.94, 7.95], [2.59, 5.0, 11.14], [2.74, 6.5, 3.02], [5.37, 2.01, 7.1], [11.62, 10.85, 1.09], [2.89, 4.5, 7.51], [1.39, 6.91, 9.02], [5.26, 1.91, 0.83], [1.61, 1.98, 1.25], [9.96, 1.86, 1.87], [3.49, 11.24, 6.05], [7.13, 1.51, 9.68], [5.84, 10.46, 10.99], [8.11, 7.16, 1.63], [6.24, 5.42, 7.06], [1.47, 1.74, 7.57], [0.75, 3.3, 4.49], [8.91, 4.1, 4.05], [3.9, 2.4, 9.89], [7.85, 6.71, 4.86], [2.64, 8.25, 0.18], [3.67, 10.71, 1.85], [8.68, 10.4, 0.45], [5.07, 5.11, 1.32], [0.23, 9.71, 7.27], [1.47, 0.39, 3.71], [1.57, 9.0, 4.02]], "La": [[9.72, 9.53, 3.96], [11.33, 5.54, 1.69], [5.23, 8.68, 4.13], [8.16, 4.38, 11.16], [7.52, 10.34, 7.27], [4.09, 3.55, 4.29], [3.99, 8.05, 7.22], [9.29, 3.51, 7.29], [0.13, 6.46, 5.49], [6.55, 7.36, 10.02], [6.96, 0.72, 3.74], [2.88, 10.69, 9.46], [10.67, 8.09, 10.86], [10.24, 0.31, 9.35], [11.42, 3.64, 10.1]], "N": [[0.12, 8.95, 5.42], [4.35, 3.86, 11.41], [10.65, 4.13, 5.1], [2.45, 9.9, 7.1], [0.79, 7.35, 3.08], [8.94, 5.87, 3.04], [7.69, 4.66, 5.58], [6.08, 7.1, 5.84], [6.67, 6.04, 0.59], [1.88, 11.58, 1.59], [3.67, 1.03, 7.8], [0.72, 6.16, 10.82], [2.13, 3.11, 9.13], [3.09, 10.71, 4.02], [3.29, 6.3, 0.9], [7.16, 1.06, 7.61], [2.52, 8.36, 9.72], [9.33, 7.4, 6.0], [1.85, 3.33, 6.24], [1.73, 4.81, 3.62], [9.54, 11.48, 1.93], [10.4, 10.38, 11.07], [11.36, 7.96, 8.26], [5.53, 0.06, 1.73], [4.71, 4.05, 6.65], [0.07, 1.94, 2.94], [3.93, 9.86, 11.6], [7.78, 11.38, 10.45], [8.49, 2.34, 3.16]], "O": [[3.09, 7.7, 4.74], [5.12, 10.02, 6.1], [8.57, 8.16, 9.2], [10.55, 5.17, 8.35], [7.03, 9.02, 0.28], [3.26, 1.55, 0.04], [1.48, 0.7, 5.71], [1.24, 3.82, 0.47], [9.43, 6.33, 0.22], [7.39, 8.09, 3.37], [9.47, 8.71, 1.52], [11.21, 2.26, 8.11], [5.42, 3.24, 2.3], [7.9, 10.59, 4.94], [2.01, 6.29, 7.04], [5.23, 6.5, 8.43], [11.58, 1.24, 0.2], [2.98, 5.58, 9.28], [0.87, 9.07, 0.55], [2.62, 2.06, 3.14], [0.2, 10.46, 3.2], [0.83, 11.52, 8.59], [5.65, 2.94, 9.0], [4.64, 5.72, 3.25], [10.03, 3.58, 0.65], [5.61, 9.51, 9.23], [10.0, 10.59, 7.47], [5.22, 0.74, 10.4], [6.99, 2.43, 11.63], [5.08, 1.43, 5.18], [7.84, 5.5, 8.45], [8.9, 2.63, 9.58], [3.3, 8.67, 2.28]]}}, "density": {"method": "The volume that VASP's r²SCAN+rVV10 gave after the learned potential's quench.", "known_error": "It was 4% from the measured density (root mean square) in 45 oxide glasses and dense films.", "g_per_cm3": 8.26}, "thermal_conductivity": {"method": "Calculated by the harmonic theory of Allen and Feldman, in r²SCAN+rVV10 without spin, by our plane-wave PAW DFT code. That relaxed the cell's atoms again at its volume, to 0.003 eV/Å, and found its force constants by perturbation theory, at 500 eV and Γ. They were interpolated to 4×4×4 wavevectors, with the long-ranged forces of the Born charges. A mode's diffusivity sums its couplings to the others by the heat flux, and we gave that sum's delta function a Gaussian's standard deviation of 0.9 meV, which is four spacings of the lower half of the modes. The modes have Bose–Einstein statistics, and the structure is frozen at every temperature. Anharmonicity, the long free paths of sound waves, any electrons' heat and a film's interfaces are left out.", "known_error": "It usually reads low, and it failed its check on films. For about 55 bulk oxide glasses at room temperature, it gave a median 0.8 of the measured value, and 0.65 to 1.1 for eight in ten. About a quarter of those were measured as diffusivities, which we multiplied by our own heat capacities. For 19 oxide and nitride films the median was 0.8 too, but that range was 0.5 to 1.6, and it predicted the changes between one laboratory's films no better than assuming none. In–Zn and In–Ga–Zn oxides read 0.45 to 0.75, and no oxide of Hf or Zr could be checked. Other temperatures are nearly unchecked, and the cold values can be much lower still, as Si₃N₄'s was at 100 K.", "at_300_k_w_per_m_k": 0.733, "along_x_y_and_z_at_300_k_w_per_m_k": [0.719, 0.776, 0.702], "by_temperature_w_per_m_k": {"100 K": 0.409, "150 K": 0.534, "200 K": 0.624, "250 K": 0.688, "300 K": 0.733, "400 K": 0.788, "500 K": 0.818, "600 K": 0.836}}, "dielectric_response": {"method": "Perturbation theory in r²SCAN+rVV10 by our DFT code, on a shifted 2×2×2 mesh, with the ions' part from the harmonic modes at Γ. One soft mode can dominate that part in a cell.", "known_error": "These weren't themselves checked against measurements. In 356 oxide cells both constants were a median 2% above those of a method in VASP, whose static constant erred by about 25% against measured oxides. That one was 1.6 to 1.8 times too high for five of nine films with much La or Zr, and only 0.4 to 0.6 of the four highest measured constants, those of Nb₂O₅, SrTa₂O₆, LaLuO₃ and a bismuth borate.", "electronic_dielectric_constant": 5.54, "static_dielectric_constant": 24.5, "mean_born_charges_e": {"Hf": 4.46, "La": 4.24, "N": -3.25, "O": -2.72}}, "notes_on_the_results": {"remarks": ["1 of the 6 melts showed Bragg peaks at first, and ended amorphous only when cooled again, faster."]}, "run_times": ["r²SCAN+rVV10 relaxation, perturbation theory with a field and Allen–Feldman sums in our DFT code (104 atoms): 1,166 s on 16 vCPUs (AMD EPYC)."]}